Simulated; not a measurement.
{"formula": "SiS2", "space_group": "I2_12_12_1", "property": "Bader charges", "method": {"name": "r²SCAN, with Bader's analysis of the density", "program": "our DFT code", "known_error": "In our tests on over 100 crystals, our DFT code's and VASP's mean charges of an element differed by 0.01 e in the median, and by about 0.3 e at most, in perchlorates, where our DFT code's match a calculation with all the electrons."}, "notes": ["A Bader charge is not an oxidation state: in a salt it's usually smaller, and in an alloy it also counts how the atoms share the space.", "Our own script averages the atoms' charges, and gives any maximum of the density on a bond between two like atoms of a non-metal or metalloid to those atoms.", "The remaining notes are on the crystal's structure and ground state.", "The gap in r²SCAN is typically 20 to 30% too narrow, by our tests."], "caution": "The crystal's structure or ground state is in some doubt; see the notes after the results.", "values": {"mean_charges_e": {"Si": 2.65, "S": -1.33}, "mean_basin_volumes_Å3": {"Si": 6.0, "S": 29.4}}, "structure": {"cell": {"a": 5.188, "b": 5.593, "c": 17.843}, "sites": [["Si", "4c", 0, 0.25, 0.0614], ["Si", "4c", 0, 0.25, 0.8122], ["S", "4a", 0.7284, 0, 0.25], ["S", "4b", 0.25, 0.488, 0], ["S", "8d", 0.237, 0.0214, 0.1282]], "relaxed_in": "r²SCAN", "starting_structure": "a calculated one from the Open Quantum Materials Database"}, "ground_state": {"method": "r²SCAN", "program": "our DFT code", "energy_above_hull_meV_per_atom": 62, "magnetic_order": "none"}, "notes_on_the_results": {"notes": ["The remaining notes are on the crystal's structure and ground state.", "The crystal lies 62 meV per atom above another structure of this formula, one built by analogy with a form of GeS₂, in space group P2_1/c, whose strongest bonds, judged by their lengths, form layers.", "Another structure of this formula, a measured one (COD 1010272) in space group Ibam, whose strongest bonds, judged by their lengths, form chains, lies 60 meV per atom below the crystal."]}, "run_times": {"this_property": ["Our DFT code, r²SCAN single point with Bader charges (12 atoms, 147 k-points): 22 s on 4 vCPUs (AMD EPYC)."]}}